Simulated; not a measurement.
{"material": "amorphous SiO₂/largely crystalline HfO₂ with an oxide layer of 50% Be and 50% P", "family": "dipole layers between amorphous silica and largely crystalline hafnia", "design": {"dopant": "Be", "codopant": "P", "share": 50}, "added_cations_1e14_per_cm2": {"Be": 3.63, "P": 3.63}, "method": "Learned potentials made this structure. NEP89 quenched the two films, and PET-MAD relaxed them, and then, with every mass set to 25 u, melted the middle of the stack at 5000 K, held it at 3200 K for 4.5 ps, cooled it to 1400 K in 9 ps and then to 100 K, and relaxed it. r²SCAN in our DFT code at 500 eV (PAW, Γ point, dipole correction) then relaxed it for up to 12 steps, towards 0.12 eV/Å. Atoms tagged 0 stayed where the potentials put them, and those tagged 2 moved as one body. The undoped stacks' and crystalline oxides' values were calculated beforehand in our DFT code, with the same PAW files. A threshold shift is the vacuum step of a blank, which is the same stack with a layer of HfO₂, less this stack's. In trials with P alone, no chain of bonds joined the silica to the hafnia in 3 of 16 cells. The shift of such a cell is that of two separate faces with the oxide between them, and not of a bonded gate stack.", "check_against_measurements": {"summary": "This method missed its check against measured shifts twice. At first, against the stack with no layer, only three of La, Al, Y, Mg and Sc had the right sign, where four were asked. The blank was brought in after that, and Ti, Ta, Sr and three lanthanides were tried, the last with Y standing in for them in the melt. Differences between layers were then 0.32 V off (root mean square), where 0.25 was allowed and predicting no change gives 0.44. Against the blank, ten of the 11 shifts were too negative, and two of the three measured as positive weren't reproduced. The most negative shift was about twice the largest reported for it, and for the four new elements with negative measured shifts, differences were no better than predicting none. So the check supports a large change's direction, and not its size. Most measured doses are unknown, and two values are inferred from abstracts. The other elements, and the gap, thickness and energy, are unchecked.", "properties": {"threshold shift": {"bar": "missed, with differences between layers 0.32 V off, where 0.25 was allowed and predicting no change gives 0.44, and two of three measured positive shifts not reproduced", "least_change_taken_as_resolved": "0.75 V"}}}, "limits": "There is no silicon channel, gate metal or fixed charge, and the layer was put at the interface by hand. The potentials have no explicit long-range electrostatics. PET-MAD's energies favour large dipoles more than r²SCAN's do, so it probably exaggerates differences between layers. The slab's free faces can set its gap. The melt's height is fixed by an assumed volume for each oxide, which the added thickness mostly repeats.", "zero_of_the_shifts": "The blank only adds HfO₂ to HfO₂, which should shift nothing, yet its vacuum step lies 0.26 ± 0.05 V from that of the stack with no layer, for an unknown cause. So the zero of these shifts is unsure by about that much, and those from the blank were mostly more negative than the measured ones. This layer's mean shift is negative from the blank and positive from the stack with no layer, so the calculation doesn't show which way it moves a threshold.", "cells": 126, "threshold_shift_V": {"mean": -0.254, "standard_error": 0.106}, "added_thickness_angstrom": {"mean": 2.517, "standard_error": 0.024}, "slab_gap_r2SCAN_plus_HSE06_opening_eV": {"mean": 4.836, "standard_error": 0.066}, "energy_per_cation_from_crystalline_oxide_eV": {"mean": -0.234, "standard_error": 0.032}, "single_cells_shifts_V": [1.15, 0.58, -0.92, 2.76, -1.12, -0.38, 1.06, -0.39, -2.84, -3.09, -0.71, -0.72, -1.05, -0.62, 0.0, 1.81, 0.65, -1.61, -3.65, -1.43, 1.66, 0.18, -0.26, 0.13, 0.86, 0.47, -0.23, 0.48, 2.51, -0.28, 0.11, -1.32, 1.1, 1.06, 1.45, -1.62, -0.24, -0.28, 0.27, -0.18, 0.12, 0.67, -0.04, -0.14, -0.2, -1.05, 1.85, 0.97, -0.68, -0.97, -1.91, -1.12, -2.69, -1.98, -0.41, -1.23, 0.02, -0.05, -1.03, 1.33, -0.01, -0.54, -2.99, 0.35, 0.76, 1.46, -0.88, -1.37, 0.87, 0.54, -0.14, -1.46, -0.01, 0.53, -1.45, 0.14, 0.16, -1.52, 0.13, 0.72, 0.48, 0.47, -1.2, 0.13, -0.55, -0.2, -0.31, -3.24, -1.64, -0.22, 0.9, 1.74, -0.06, 1.8, -0.16, -1.46, -0.68, -1.51, 0.56, -2.79, -0.4, 0.09, -0.96, -0.96, 0.74, -1.13, 0.92, -0.99, -0.26, 0.72, -0.43, 0.8, 0.64, -1.81, 0.83, -0.14, -2.07, -0.49, -0.84, 0.17, 0.63, 0.18, -1.03, 0.53, -2.1, 1.17], "report": "Means over 126 cells, each ± its standard error. Learned potentials melted, quenched and relaxed them, and r²SCAN relaxed their middles further.\nLeft out: 2 because an atom of the melt reached an outer face.\nThreshold shift from the blank: −0.25 ± 0.11 V. Single cells scatter by 1.19 V, with quartiles of −1.02, −0.17 and +0.56 V.\nThat is a dipole of −0.09 ± 0.04 D for each added cation, counted positive where the hafnia's side is positive.\nFrom the stack with no layer, the shift would be +0.03 ± 0.12 V. The check against measurements didn't settle which zero is better. The two zeros give opposite signs here.\nFormal ionic charges on the same atoms, with no electronic screening, would give −0.61 ± 0.31 V from the blank.\nIn 4 of the cells, HSE06 at fixed atoms moves the shift by +0.01 ± 0.02 V. That isn't included.\nNo measured shift was compared for Be.\nNo measured shift was compared for P.\nBe: effective coordination number 3.1, with Be–O bonds of 1.57 Å. Of its oxygens, 31% also bind Si and 46% Hf. Its depths have a standard deviation of 2.2 Å.\nP: effective coordination number 3.9, with P–O bonds of 1.54 Å. Of its oxygens, 16% also bind Si and 59% Hf. Its depths have a standard deviation of 1.4 Å.\nAgainst the stack with no layer, Si–O–Si bridges change by +0.3 ± 0.2 a cell, and oxygens on just one Si by −0.5 ± 0.4. Against the blank, whose HfO₂ itself opens about two bridges, they change by +2.3 ± 0.2 and −4.6 ± 0.3.\nThickness added to the stack with no layer: +2.52 ± 0.02 Å. The melt was held 2.41 Å taller, by an assumed 33.1 Å³ for each added cation with its oxygen, so this thickness mostly repeats an input.\nGap of the whole slab: 4.84 ± 0.07 eV, against 5.09 in the blank. It is r²SCAN's mean of 3.73 eV, plus the 1.10 eV that HSE06 adds in 4 of the cells.\nIn r²SCAN the highest filled state lies 95% on O, with 33% in the two unmelted outer layers. In r²SCAN the lowest empty state lies 50% on Hf, 44% on O, 6% on Si, with 67% in the two unmelted outer layers. A state's shares are as our DFT code divides it among the atoms, and another division would give other shares.\nEnergy to take in a cation from BeO (space group 186, relaxed in r²SCAN in VASP) and P₂O₅ (space group 62, relaxed in r²SCAN in VASP): −0.23 ± 0.03 eV. It includes what the fast quench leaves in the glass.\nIn trials with P alone, no chain of bonds joined the silica to the hafnia in 3 of 16 cells. The shift of such a cell is that of two separate faces with the oxide between them, and not of a bonded gate stack.\nr²SCAN's root mean square force on the melted atoms was 0.23 eV/Å before it relaxed them. The largest force left in a cell has a median of 0.10 eV/Å, and is at most 2.07.", "run_times": ["melt and quench of 2 cells with the learned potential PET-MAD, 64 runs (166 atoms): 2,256 to 5,092 s each on 4 vCPUs (AMD EPYC, Intel Xeon).", "r²SCAN relaxation in our DFT code, 126 runs (166 atoms): 120 to 810 s each on 16 vCPUs (AMD EPYC, Intel Xeon).", "HSE06 single point in our DFT code, 4 runs (166 atoms): 592 to 668 s each on 16 vCPUs (AMD EPYC, Intel Xeon)."]}